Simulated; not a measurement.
{"formula": "HfPdAs", "space_group": "P-62m", "property": "orbital make-up of the electronic states", "method": {"name": "r²SCAN, with Löwdin's projections of the states", "program": "our DFT code", "known_error": "In our tests on 61 crystals, our DFT code and VASP agreed within 0.05 eV on a centre and 1 point on a share nine times in ten, but another choice of orbitals often changes a share by 10 to 60% of itself, and typically moves a centre by 0.1 eV, or by 0.3 for an early metal's d and 0.7 for a metal's p."}, "notes": ["Our DFT code projects the states on free atoms' orbitals, made orthogonal by Löwdin's method, and our own script averages over energy, so counts and shares are approximate.", "A shell's centre is the mean energy of the middle 80% of its filled states, over all its element's atoms, and its marks are the means around their 10% and 90% points. Its count includes its share of the bonds, so a formally empty shell has one too.", "Energies are from the Fermi level, and states are counted down to −12 eV, or −17 for Hf 5d, As 4s and As 4p. A shell may have gaps between its marks, so its centre is a mean and needn't be a level. Weight in a distant band can pull a mark far out, and the centre too.", "Densities of states are of both spins, and are converged to about 5%, except beside narrow peaks and in dips. Those at the Fermi level are averaged over about 0.1 eV, so beside a steep edge they take in its tail.", "The rest of the states lies in shells that aren't named, such as most elements' outer s, or in no orbital, as between the atoms. Most metals' empty p shells aren't projected on, so their neighbours' counts and shares take in part of that weight.", "These states are calculated without spin–orbit coupling, which would split Hf 5d."], "caution": "The crystal's structure or ground state is in some doubt; see the notes after the results.", "structure": {"cell": {"a": 6.697, "c": 3.934}, "sites": [["Hf", "3f", 0.4027, 0, 0], ["Pd", "3g", 0.7342, 0, 0.5], ["As", "1a", 0, 0, 0], ["As", "2d", "1/3", "2/3", 0.5]], "relaxed_in": "r²SCAN", "starting_structure": "a calculated one from the Materials Cloud three-dimensional crystals database, as copied in the data set Massive Atomic Diversity"}, "values": {"filled_shells": {"Hf 5d": {"electrons_per_atom": 3.1, "centre_eV": -3.22, "lower_mark_eV": -8.4, "upper_mark_eV": -0.3}, "Pd 4d": {"electrons_per_atom": 9.1, "centre_eV": -4.22, "lower_mark_eV": -6.1, "upper_mark_eV": -2.2}, "As 4s": {"electrons_per_atom": 1.5, "centre_eV": -12.86, "lower_mark_eV": -13.6, "upper_mark_eV": -7.6}, "As 4p": {"electrons_per_atom": 3.7, "centre_eV": -5.09, "lower_mark_eV": -7.2, "upper_mark_eV": -2.0}}, "states_at_the_fermi_level_per_eV_per_atom": 0.55, "mean_states_per_eV_per_atom_in_ranges_from_the_fermi_level": {"−1.5 to 0 eV": 0.35, "−0.3 to 0 eV": 0.63, "0 to 0.3 eV": 0.55, "0 to 1.5 eV": 0.62}, "shares_at_the_fermi_level_percent": {"Hf 5d": 69, "Pd 4d": 15, "As 4p": 5, "As 4s": 2, "the rest": 10}, "states_at_the_fermi_level_per_eV_per_atom_of_its_element": {"Hf 5d": 1.13, "Pd 4d": 0.24, "As 4s": 0.031, "As 4p": 0.074}}, "ground_state": {"method": "r²SCAN", "program": "our DFT code", "energy_above_hull_meV_per_atom": 111, "magnetic_order": "none"}, "notes_on_the_results": {"notes": ["Within 1.5 eV of the Fermi level the density of states, per eV and atom and averaged over about 0.1 eV, is highest (0.84) at +1.30 eV. Within 1.5 eV of the Fermi level it is lowest (0.13) at −0.95 eV.", "The remaining notes are on the crystal's structure and ground state.", "Another structure of this formula, one built by analogy with a form of HfNiAs, in space group Pnma, lies 14 meV per atom below the crystal."]}, "run_times": {"this_property": ["Our DFT code, r²SCAN single point with density of states (9 atoms, 324 k-points, 2,448-point k-mesh for the density of states): 27 s on 16 vCPUs (AMD EPYC)."]}}